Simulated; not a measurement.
{"fragment": "AlH2I", "formula": "AlH2I", "face": "RhAl(110)", "about": "Part of a network of reactions for the thermal atomic layer deposition of RhAl on itself. The slab was cut from the crystal at rev-vdW-DF2's lattice (a = 2.990 Å), and is 6.4 Å thick, with its lowest 50% of atoms held and Al and Rh outermost. In rev-vdW-DF2 it had the lowest surface energy of 8 endings of 5 low-index faces that aren't polar, each in its smallest cell, at chemical potentials midway between those of the film's equilibria with its two neighbouring solids. In rev-vdW-DF2's tests of this slab with Cl, CO and an adatom, a finer k-mesh than the energies' moved an energy of adsorption by up to 0.04 eV (2.3%), a wider cell (where the site was the same) by 0.009 eV (0.5%), and more held layers by 0.06 eV (3.7%), where the percentages are of those energies' mean size.", "method": "Plane-wave PAW DFT. rev-vdW-DF2 made the structures and vibrations, from starts that learned potentials proposed, and r²SCAN+rVV10, optB88-vdW and RPBE are single points on those structures. optB88-vdW is close kin to rev-vdW-DF2, so their agreement shows little, and RPBE has no dispersion, so it binds large fragments too weakly. A star marks what is adsorbed. Each fragment is alone in its cell on a clean face, where a film that grows is crowded and rough. Energies are electronic, with no zero-point energy unless they say so. The slab is Al32Rh32, with its lowest 32 atoms held, in a cell of 1.01 nm² by 25 Å, with a dipole correction. Its k-mesh is 2×2 shifted for structures and 3×3 for energies, which are extrapolated from a Gaussian smearing of 0.2 eV. Each energy had a search for lower electronic states. rev-vdW-DF2's also tested for a magnet, and the other methods have spin only where it found one. Free molecules and solids were relaxed in rev-vdW-DF2 too, in cells and meshes of their own, and each method has one cutoff for them and the slab. Atoms count as bonded within 1.22 times the sum of their covalent radii plus 0.1 Å, and hollows of different stacking aren't told apart. Wavenumbers are with the slab held still, so by the reduced mass the stretch of a bond to one of its atoms is too low, by up to about half where that atom is much the lighter.", "search": "The learned potential PET-MAD relaxed 40 starts, which were made by docking it at random sites. It then tried 16 changes to the lowest. Another learned potential relaxed 96 more starts. DFT relaxed 6 of the proposed structures.", "known_errors": ["Against 9 binding energies of H, O and small molecules on Ru, Rh and Ir, derived from measurements, the mean absolute error was 0.33 eV (29% of the mean size) in rev-vdW-DF2, 0.49 (43%) in r²SCAN+rVV10, 0.33 (29%) in optB88-vdW and 0.29 (25%) in RPBE. In rev-vdW-DF2, all of them were too strong. RPBE's error is mostly that of NH₃ and two alkanes, which it binds too weakly or not at all. In rev-vdW-DF2, 7 differences between them of over 0.2 eV (0.61 on average) were 25% off, and 100% had the right sign. So rev-vdW-DF2 missed our pass mark (0.2 eV and 25%, with differences under 50% off and 85% right in sign). Trends between faces are barely tested. No measured case had a halogen, a precursor or a large ligand, or was on Mo or a compound.", "In all 26 whole reactions that were checked against tabulated enthalpies (of metal halides, carbonyls and RuO₄), all four methods put the way from the gaseous precursor to the film too far uphill, by a mean 1.6 to 1.9 eV a molecule (47% to 57% of the mean size). Their spread doesn't show this error, and how it's shared among the steps is unknown.", "A random 75 early fragments were searched again, about three times as hard and from another seed. In rev-vdW-DF2 that found a state over 0.1 eV lower (3% of a mean formation energy) in 6 of them, by at most 0.8 eV. The larger ones among them had had about 50 to 65 starts on PET-MAD, where later ones have 112."], "first_starts_that_became_something_else_on_PET-MAD": {"AlH* + H* + I*": 14, "AlH2* + I*": 11, "AlHI* + H*": 6, "AlI* + 2 H*": 2, "others": 1}, "adsorption_energy_eV": {"reaction": "AlH2I(g) → AlH2I*", "rev-vdW-DF2": -3.22, "r²SCAN+rVV10": -3.69, "optB88-vdW": -3.03, "RPBE": -2.61, "range": "1.08 eV, 34% of their mean size (0.66 eV without RPBE)", "signs": "agree"}, "formation_energy_eV": {"reaction": "Al(solid) + HI(g) + 0.5 H2(g) → AlH2I*", "rev-vdW-DF2": -3.27, "r²SCAN+rVV10": -3.68, "optB88-vdW": -3.27, "RPBE": -2.73, "range": "0.95 eV, 29% of their mean size (0.41 eV without RPBE)", "signs": "agree"}, "desorption": {"about": "Whole, by detailed balance with an ideal gas, assuming that every collision sticks with no barrier, on 15 sites a nm². It may react sooner. The adsorbate's atoms vibrate harmonically on a rigid slab, with imaginary modes and those under 50 cm⁻¹ raised to that, which understates the entropy of what is loosely bound.", "°C": [200, 300, 400], "rev-vdW-DF2_zero_point_change_on_adsorbing_eV": 0.0, "free_energy_of_adsorption_at_10_Pa_eV": {"rev-vdW-DF2": [-1.98, -1.74, -1.49], "r²SCAN+rVV10": [-2.46, -2.22, -1.97], "optB88-vdW": [-1.8, -1.55, -1.31], "RPBE": [-1.38, -1.14, -0.89]}, "log10_rate_constant_per_s": {"rev-vdW-DF2": [-17.3, -11.5, -7.5], "r²SCAN+rVV10": [-22.4, -15.7, -11.0], "optB88-vdW": [-15.3, -9.8, -6.0], "RPBE": [-10.9, -6.2, -3.0], "range": [11.5, 9.5, 8.0], "range_without_RPBE": [7.1, 5.9, 5.0]}}, "in_rev-vdW-DF2": {"bonded": "Al to 2 Al and 2 Rh; H to 1 Rh (×2)", "bonds_to_the_slab_Å": {"Al1–Rh(s)": [2.42, 2.42], "Al1–Al(s)": [2.94, 2.94], "H2–Rh(s)": [1.65], "H3–Rh(s)": [1.65]}, "own_bonds_Å": {"Al1–H2": 2.03, "Al1–I4": 2.47}, "bader_charge_e": 0.67, "bader_charges_e": {"Al1": 1.88, "H2": -0.26, "H3": -0.26, "I4": -0.69}, "work_function_eV": {"clean": 5.05, "with_it": 5.02}, "d_band_centre_of_the_bonded_atoms_when_clean_eV": -1.61, "largest_move_of_a_slab_atom_Å": 0.18, "wavenumbers_cm-1": "14 28 106 114 197 211 217 446 511 521 1748 1757", "poses_and_their_eV_above_it_on_the_structures_mesh": [["Al to 2 Al and 2 Rh; H to 1 Rh (×2)", 0.0], ["Al to 2 Al and 2 Rh; H to 1 Rh; H to 1 Al", 0.38], ["Al to 2 Al and 2 Rh; H to 1 Al; H to 1 Rh", 0.38]], "structure_Å": "Al1 0.00 0.00 1.87; H2 -1.15 -1.64 1.57; H3 1.16 1.64 1.56; I4 0.00 0.00 4.34; Al(s) -1.80 1.27 -0.07; Al(s) 1.80 -1.28 -0.07; Rh(s) -0.88 -1.24 -0.01; Rh(s) 0.88 1.24 -0.01"}, "doubts": ["Some of these results are doubtful; see the notes after them."], "notes_on_the_results": {"doubts": ["It is 0.38 eV higher in rev-vdW-DF2 in the lowest pose found with no bond past the usual limit.", "In DFT 1 of its 6 starts didn't stay whole, and the lowest of those became Al* + 2 H* + I*, so this minimum may be a high and short-lived one, whose energy is no guide to how strongly the face binds it."]}, "run_times": ["a search for a fragment's poses with the learned potential PET-MAD (68 atoms): 164 s on 16 vCPUs (Intel Xeon).", "relaxations with a learned potential, and not DFT (68 atoms): 14 s on one shared H100.", "rev-vdW-DF2 relaxation of a slab, 7 runs (64 to 68 atoms): 21 to 104 s each on 16 vCPUs (AMD EPYC, Intel Xeon).", "rev-vdW-DF2 single point on a slab, with a search for lower electronic states, 3 runs (64 to 68 atoms): 12 to 245 s each on 16 vCPUs (AMD EPYC, Intel Xeon).", "r²SCAN+rVV10 single point on a slab, with a search for lower electronic states, 2 runs (64 to 68 atoms): 72 to 96 s each on 16 vCPUs (AMD EPYC).", "optB88-vdW single point on a slab, with a search for lower electronic states, 2 runs (64 to 68 atoms): 21 to 27 s each on 16 vCPUs (AMD EPYC).", "RPBE single point on a slab, with a search for lower electronic states, 2 runs (64 to 68 atoms): 18 to 30 s each on 16 vCPUs (AMD EPYC).", "rev-vdW-DF2 force constants of an adsorbate by finite differences in the DFT code (68 atoms): 209 s on 16 vCPUs (AMD EPYC)."]}